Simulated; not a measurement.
{"formula": "KCu4AsS4", "space_group": "P2_1", "property": "the gap in a hybrid made for molecules, with unscreened exchange at long range", "method": {"name": "a long-range corrected hybrid, starting from the crystal as relaxed in r²SCAN", "program": "dft", "settings": {"hybrid": "LC-wPBE"}, "run_in": "LC-ωPBE", "as_run": ["The DFT code calculated the crystal as relaxed in r²SCAN, with no atom moved, in LC-ωPBE, which has no exact exchange at short range and 100% at long range, on PBE."], "in_general": "CAM-B3LYP (Yanai et al., 2004) and LC-ωPBE (Vydrov and Scuseria, 2006) lack a crystal's screening. Spin–orbit coupling and zero-point motion are left out. Allowing for those, in our tests CAM-B3LYP's gaps were 1 to 3 eV too wide in semiconductors and main-group oxides, and LC-ωPBE's 4 to 5, reaching 5 and 7 with partly filled d shells. CAM-B3LYP was within about 1 eV in alkali halides and alkaline-earth fluorides. The DFT code gives the levels and the moments. Our own scripts find the band edges, taking levels between the k-mesh's points from a like hybrid of shorter range."}, "notes": ["The DFT code calculated the crystal as relaxed in r²SCAN, with no atom moved, in LC-ωPBE, which has no exact exchange at short range and 100% at long range, on PBE."], "structure": {"cell": {"a": 6.498, "b": 6.388, "c": 9.571, "beta": 102.97}, "sites": [["K", "2a", 0.1749, 0, 0.1363], ["Cu", "2a", 0.1347, 0.4907, 0.3889], ["Cu", "2a", 0.2065, 0.143, 0.5462], ["Cu", "2a", 0.4242, 0.1156, 0.8739], ["Cu", "2a", 0.48, 0.8543, 0.514], ["As", "2a", 0.3014, 0.6392, 0.7474], ["S", "2a", 0.0375, 0.4421, 0.6017], ["S", "2a", 0.1138, 0.9059, 0.8082], ["S", "2a", 0.3438, 0.4379, 0.9481], ["S", "2a", 0.4391, 0.622, 0.341]], "relaxed_in": "r²SCAN", "starting_structure": "a measured one from the Crystallography Open Database"}, "values": {"band_gap_by_LC-ωPBE_in_eV": 6.83}, "notes_on_the_results": {"notes": ["Band gap (LC-ωPBE): 6.83 eV, indirect, from a point near k = (0.15, 0, −0.1) to the zone-boundary point k = (0, 0, 0.5). The least direct gap is 6.85 eV, at the zone-boundary point k = (0, 0, 0.5). r²SCAN's own gap is 1.43 eV, and its least direct gap is 1.47 eV. Here k is in the reciprocal axes of the conventional cell."]}, "run_times": {"this_calculation": ["LC-ωPBE single point (20 atoms, 48 k-points): 7.2 min on 32 vCPUs (AMD EPYC).", "The DFT code, double-range-separated hybrid single point with band energies (20 atoms, 48 k-points, bands at 7 k-points): 8.1 min on 32 vCPUs (AMD EPYC).", "Together these used 8.2 vCPU-hours."]}}